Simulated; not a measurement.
{"formula": "Sr2Cu3ZnSb4", "space_group": "P-4m2", "property": "optical response and colour of a metal", "method": {"name": "r²SCAN", "program": "dft", "known_error": "In our tests on 21 metals, its reflectance near 633 nm missed the measured one by 4 percentage points in the median, but by 19 to 28 in copper, TiN and AuAl₂, and in an earlier test by 38 in VN."}, "notes": ["The spectrum is that of independent particles, without local fields or spin–orbit coupling. The free electrons' damping isn't calculated, but taken as 0.1 eV. The transitions between bands are smeared by 0.1 eV, and their lifetimes, which would smooth peaks and dips, are left out.", "A reflectance is a flat surface's at normal incidence, and the colour is that of its mirror reflection in daylight. They and ε are means over polarisations. The film is free-standing and has that mean ε, and the sunlight is AM1.5G. The sphere is far smaller than the wavelength, and a value for a range is a mean over photon energy. The dip is the lowest clear local minimum from 390 to 750 nm, and its place is only rough.", "r²SCAN puts the filled d bands of Cu too high, so any transitions from them begin too low, in a true metal by some tenths of an eV.", "The lowest plasmon is taken as the first energy at which ε₁ rises through zero with an ε₂ under 2, or under 5 if that zero is sharp. The strongest peak of energy loss can lie far higher. Over 8 eV ε₁ often grazes zero, so the plasmon can be many eV wide, and another zero could have counted. Its energy hasn't been tested against measurement."], "values": {"unscreened_plasma_energy_of_free_electrons_eV": 4.62, "least_unscreened_plasma_energy_over_polarisations_eV": 0.7, "polarisation_of_plasmon_and_onset": "across c", "lowest_plasmon_eV": 13.19, "interband_onset_eV": null, "reflectance_percent": {"450 nm": 50, "550 nm": 45, "633 nm": 39, "650 nm": 38}, "permittivity_at_633_nm": {"ε1": 12, "ε2": 9.9}, "dip_in_reflectance": {"wavelength_nm": 680, "reflectance_percent": 38}, "interband_ε2": {"0.5 eV": 20, "0.75 eV": 9.3, "1 eV": 6.7, "1.25 eV": 6.7, "1.5 eV": 6.9, "2 eV": 11, "3 eV": 16, "5 eV": 7.4}, "colour_CIELAB": {"L*": 73, "a*": -3, "b*": -5, "C*": 6}, "sunlight_absorbed_by_an_opaque_piece_percent": 49, "daylight_through_a_10_nm_film_percent": 27, "width_of_hyperbolic_range_eV": 0.92, "absorption_of_a_small_sphere_in_water_um2_per_um3": {"400 to 700 nm": 12, "700 to 1350 nm": 8.4}, "mean_interband_ε2_from_800_to_2500_nm": 8.8}, "structure": {"cell": {"a": 4.613, "c": 10.832}, "sites": [["Sr", "2g", 0, 0.5, 0.2478], ["Cu", "1a", 0, 0, 0], ["Cu", "2g", 0, 0.5, 0.6278], ["Zn", "1b", 0.5, 0.5, 0], ["Sb", "1c", 0.5, 0.5, 0.5], ["Sb", "1d", 0, 0, 0.5], ["Sb", "2g", 0, 0.5, 0.8649]], "relaxed_in": "r²SCAN", "starting_structure": "a calculated one from the Alexandria database"}, "ground_state": {"method": "r²SCAN", "program": "dft", "energy_above_hull_meV_per_atom": 21, "magnetic_order": "none"}, "notes_on_the_results": {"notes": ["The free electrons' plasma energy is 4.62 eV (5.6 across c and 0.7 along c). The plasmon is given for light polarised across c, where the crystal conducts best. That polarisation's ε₁ first rises through zero at 1.54 eV, but with an ε₂ of 8.6 that is too damped to count as a plasmon. The lowest zero that is sharp, or has little loss, is the plasmon at 13.19 eV.", "Up to 8 eV, the mean ε₂ of the transitions between bands has a local peak of 19 at 2.6 eV. For light polarised across c, the ε₂ of the transitions between bands is already over 1 at 0.3 eV, the lowest energy that is looked at, so no onset is given. A clear window, in which it stays under 1 just above the plasmon, is looked for only where the plasmon lies under 5 eV.", "At 633 nm, by axis, ε is 6.1 + 9.8i across c and 24 + 10i along c. Depending on the polarisation, it reflects 36% across c and 46% along c, a contrast of 10 points.", "Between 0.5 and 5 eV, a small sphere of it in water absorbs with its most prominent peak at 1.44 eV, where its cross-section for each volume is 13 μm² per μm³ and ε is −2.5 + 8.3i for the polarisation that absorbs most. By 5 eV that cross-section has risen further, to 71. The sphere's plasmon needs ε₁ near −3.5 and a small ε₂.", "From 0.3 eV, the lowest energy that is looked at, to 1.22 eV the crystal is hyperbolic: ε₁ is negative for one polarisation and positive for another, and in both larger in size than ε₂. The loss matters least at 0.88 eV, where ε is −31 + 13i across c and 14 + 6.0i along c. Its upper end is set by the negative ε₁, and just beyond it ε is −9.0 + 9.1i across c."]}, "run_times": {"this_property": ["r²SCAN single point with independent-particle optics (10 atoms, 256 k-points, 128-point k-mesh for the optics, 151 bands, k·p interpolation between the k-points): 1.9 min on 4 vCPUs (AMD EPYC)."]}}